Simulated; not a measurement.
{"material": "amorphous SiO₂/largely crystalline HfO₂ with an oxide layer of 50% Be and 50% Sn", "family": "dipole layers between amorphous silica and largely crystalline hafnia", "design": {"dopant": "Sn", "codopant": "Be", "share": 50}, "added_cations_1e14_per_cm2": {"Be": 3.63, "Sn": 3.63}, "method": "Learned potentials made this structure. NEP89 quenched the two films, and PET-MAD relaxed them, and then, with every mass set to 25 u, melted the middle of the stack at 5000 K, held it at 3200 K for 4.5 ps, cooled it to 1400 K in 9 ps and then to 100 K, and relaxed it. r²SCAN at 500 eV (PAW, Γ point, dipole correction) then relaxed it for up to 12 steps, towards 0.12 eV/Å. Atoms tagged 0 stayed where the potentials put them, and those tagged 2 moved as one body. The undoped stacks' and crystalline oxides' values were calculated beforehand in the DFT code, with the same PAW files. A threshold shift is the vacuum step of a blank, which is the same stack with a layer of HfO₂, less this stack's.", "check_against_measurements": "This method missed its check: for six elements, differences between mean shifts were 0.32 V off, where 0.25 was allowed and predicting no change gives 0.44. That supports a large change's direction, and not its size. The other quantities are unchecked. No measured shift was compared for Be. No measured shift was compared for Sn.", "limits": "There is no silicon channel, gate metal or fixed charge, and the layer was put at the interface by hand. The potentials have no explicit long-range electrostatics. PET-MAD's energies favour large dipoles more than r²SCAN's do, so it probably exaggerates differences between layers. The slab's free faces can set its gap. The melt's height is fixed by an assumed volume for each oxide, which the added thickness mostly repeats.", "note": "This is one small glass. Its step scatters from glass to glass by 0.6 to 1.2 V, depending on the layer, so only the mean of many is a prediction. A state's shares are as the DFT code divides it among the atoms, and another division would give other shares.", "zero_of_the_shifts": "The blank only adds HfO₂ to HfO₂, which should shift nothing, yet its vacuum step lies 0.26 ± 0.05 V from that of the stack with no layer, for an unknown cause. So the zero of these shifts is unsure by about that much, and those from the blank were mostly more negative than the measured ones.", "threshold_shift_of_all_cells_V": {"mean": -0.002, "standard_error": 0.074, "cells": 120, "mean_from_the_stack_with_no_layer": 0.257}, "r2SCAN": {"vacuum_step_hafnia_less_silica_eV": -1.654, "slab_gap_eV": 3.774, "highest_filled_state_shares": {"Si": 0.0, "O": 0.95, "Hf": 0.05, "Sn": 0.0, "Be": 0.0}, "lowest_empty_state_shares": {"Si": 0.05, "O": 0.57, "Hf": 0.04, "Sn": 0.33, "Be": 0.01}, "threshold_shift_V": -0.179, "largest_force_left_eV_per_angstrom": 0.091, "dopants": {"Be": {"effective_coordination_number": 3.35, "oxygen_bond_angstrom": 1.591, "share_of_its_oxygens_on_Si": 0.36, "share_of_its_oxygens_on_Hf": 0.86}, "Sn": {"effective_coordination_number": 5.14, "oxygen_bond_angstrom": 2.037, "share_of_its_oxygens_on_Si": 0.35, "share_of_its_oxygens_on_Hf": 0.75}}, "Si_O_Si_bridges": 39, "oxygens_on_one_Si": 18, "O_O_bonds": 0}, "structure_from_the_learned_potentials": {"cell_angstrom": [10.5, 10.5, 29.0], "elements": "Si O O O O Si O Si O O O O O O O O Si O O O O Si Si O Si Si Si Si O O O O O O O O O Si O O O Si Si O O O Si O Si Si Si Si O O Si O O O O O O O Si Si O O Si Si O Si O O Hf O O O Hf O O Hf O Hf Hf Hf O O O Hf Hf Hf O O O O O O O O O O O Hf O Hf Hf O O O Hf Hf O Hf O Hf O O O O O Hf Hf O O O O O Hf O O O O Hf Hf O Hf O O O O O O O Hf Hf Sn Be Sn O O O O O O Be Be Sn O O O O O Sn Be O", "tags": "11111001100110100000000001110111011111111100100110011011011010110000000121211111112121121212121212212222112111111121222221222111221221112222122211111111111111111111", "positions_angstrom": [[0.764, 1.144, 15.713], [4.388, 4.98, 11.232], [10.107, 10.399, 12.105], [2.476, 6.685, 12.267], [4.193, 0.072, 10.623], [8.188, 0.898, 7.016], [1.486, 5.811, 5.367], [2.786, 0.078, 11.385], [0.23, 5.341, 12.302], [5.612, 6.841, 7.363], [10.018, 4.666, 8.626], [8.298, 1.61, 11.335], [9.552, 3.599, 14.055], [2.063, 1.444, 7.987], [8.802, 9.091, 10.411], [3.98, 1.221, 6.038], [5.26, 0.381, 6.609], [0.76, 6.857, 7.682], [5.217, 0.581, 8.209], [10.128, 4.132, 6.12], [8.543, 2.496, 7.342], [6.962, 6.324, 8.162], [1.515, 7.2, 6.276], [6.756, 0.891, 6.204], [4.861, 9.972, 9.318], [1.054, 6.453, 11.488], [9.886, 1.306, 11.262], [7.485, 2.925, 11.77], [9.312, 0.175, 6.041], [0.219, 7.837, 11.523], [8.532, 6.014, 13.623], [0.344, 2.42, 11.942], [3.102, 7.544, 6.49], [1.23, 1.614, 14.256], [6.732, 2.623, 13.162], [2.668, 9.426, 12.488], [6.253, 9.384, 9.912], [0.506, 6.751, 15.697], [1.71, 10.44, 10.172], [10.239, 1.39, 9.658], [6.276, 5.549, 9.358], [6.065, 3.038, 14.559], [1.259, 4.335, 6.08], [4.125, 8.691, 8.624], [1.394, 5.874, 10.006], [7.865, 5.227, 7.296], [2.407, 1.551, 6.356], [0.469, 10.094, 15.684], [9.404, 4.758, 12.982], [0.943, 5.465, 8.503], [9.067, 4.085, 7.375], [7.7, 9.162, 9.279], [7.199, 3.223, 15.665], [0.387, 9.993, 7.906], [9.531, 8.905, 11.805], [10.451, 5.259, 15.868], [1.448, 0.438, 5.66], [3.313, 9.41, 19.885], [2.749, 1.514, 12.121], [7.754, 7.709, 8.595], [2.305, 3.791, 13.329], [8.077, 10.421, 8.361], [5.956, 5.073, 10.839], [1.648, 2.383, 12.919], [0.643, 8.482, 5.723], [5.111, 9.277, 6.284], [0.287, 9.986, 6.283], [4.492, 8.036, 7.168], [2.027, 2.975, 5.623], [0.948, 0.635, 8.907], [1.867, 4.512, 7.583], [0.846, 7.39, 14.24], [8.453, 9.695, 22.095], [3.611, 9.303, 15.299], [4.572, 9.688, 23.581], [0.467, 2.843, 18.96], [4.099, 0.655, 16.1], [8.187, 9.522, 15.78], [1.897, 6.925, 16.511], [2.06, 6.276, 18.345], [3.77, 6.527, 14.465], [4.804, 8.026, 19.482], [0.618, 0.933, 23.192], [9.678, 7.979, 19.344], [7.338, 0.946, 21.812], [5.862, 6.235, 19.681], [7.352, 6.09, 16.15], [5.87, 0.941, 23.205], [8.023, 7.704, 14.989], [3.21, 6.179, 22.101], [4.667, 7.535, 17.336], [1.763, 9.681, 23.619], [3.362, 6.345, 19.894], [4.572, 6.182, 23.583], [6.028, 3.124, 19.582], [1.764, 6.178, 23.62], [2.177, 1.467, 16.582], [7.017, 6.194, 23.633], [1.767, 2.68, 23.619], [2.839, 4.345, 18.182], [4.622, 4.438, 21.618], [0.62, 7.932, 23.196], [4.618, 0.936, 21.62], [0.619, 4.431, 23.195], [9.118, 3.72, 15.976], [6.376, 3.483, 10.767], [4.575, 2.69, 23.574], [9.527, 9.803, 17.9], [5.313, 6.048, 15.87], [7.27, 5.892, 18.267], [0.293, 5.903, 18.919], [9.661, 0.94, 19.343], [1.236, 0.466, 19.084], [9.74, 4.29, 19.545], [9.865, 0.945, 21.608], [9.778, 7.714, 16.209], [9.87, 7.94, 21.612], [4.622, 7.931, 21.623], [9.822, 9.695, 23.566], [5.869, 4.441, 23.207], [8.455, 6.194, 22.101], [1.146, 8.247, 18.959], [7.34, 7.943, 21.815], [7.018, 2.692, 23.627], [7.015, 9.692, 23.624], [7.848, 7.831, 18.197], [4.604, 4.491, 19.412], [5.614, 9.979, 16.649], [2.091, 0.931, 21.804], [9.824, 6.189, 23.574], [4.236, 1.323, 18.036], [8.453, 2.695, 22.096], [3.208, 9.682, 22.102], [8.718, 2.618, 20.073], [5.58, 1.246, 19.569], [8.568, 4.378, 17.919], [9.867, 4.443, 21.611], [2.096, 7.93, 21.811], [7.34, 4.448, 21.817], [2.092, 4.43, 21.806], [8.884, 9.684, 20.118], [9.826, 2.691, 23.568], [5.871, 7.938, 23.21], [3.208, 2.683, 22.097], [3.654, 5.137, 13.007], [1.897, 9.566, 19.264], [7.386, 9.765, 17.671], [5.22, 4.483, 14.391], [8.536, 4.157, 11.772], [6.001, 7.854, 15.083], [7.488, 1.033, 18.553], [3.488, 2.688, 20.042], [5.993, 9.604, 19.331], [4.962, 8.65, 16.079], [7.784, 6.802, 12.471], [2.632, 8.137, 13.93], [5.488, 4.944, 17.547], [10.101, 2.049, 16.407], [8.595, 6.145, 19.954], [8.396, 8.288, 12.858], [4.942, 1.937, 14.949], [2.295, 2.206, 18.514], [9.796, 9.39, 16.368], [6.635, 6.166, 11.813]]}, "structure_after_r2SCAN": {"cell_angstrom": [10.5, 10.5, 29.0], "elements": "Si O O O O Si O Si O O O O O O O O Si O O O O Si Si O Si Si Si Si O O O O O O O O O Si O O O Si Si O O O Si O Si Si Si Si O O Si O O O O O O O Si Si O O Si Si O Si O O Hf O O O Hf O O Hf O Hf Hf Hf O O O Hf Hf Hf O O O O O O O O O O O Hf O Hf Hf O O O Hf Hf O Hf O Hf O O O O O Hf Hf O O O O O Hf O O O O Hf Hf O Hf O O O O O O O Hf Hf Sn Be Sn O O O O O O Be Be Sn O O O O O Sn Be O", "tags": "11111001100110100000000001110111011111111100100110011011011010110000000121211111112121121212121212212222112111111121222221222111221221112222122211111111111111111111", "positions_angstrom": [[0.924, 1.175, 15.757], [4.464, 5.083, 11.295], [10.14, 10.431, 12.103], [2.532, 6.734, 12.288], [4.199, 0.05, 10.633], [8.188, 0.898, 7.016], [1.486, 5.811, 5.367], [2.79, 0.096, 11.385], [0.288, 5.397, 12.322], [5.612, 6.841, 7.363], [10.018, 4.666, 8.626], [8.339, 1.658, 11.365], [9.718, 3.68, 14.142], [2.063, 1.444, 7.987], [8.81, 9.09, 10.425], [3.98, 1.221, 6.038], [5.26, 0.381, 6.609], [0.76, 6.857, 7.682], [5.217, 0.581, 8.209], [10.128, 4.132, 6.12], [8.543, 2.496, 7.342], [6.962, 6.324, 8.162], [1.515, 7.2, 6.276], [6.756, 0.891, 6.204], [4.861, 9.972, 9.318], [1.115, 6.494, 11.491], [9.922, 1.347, 11.285], [7.535, 2.962, 11.846], [9.312, 0.175, 6.041], [0.277, 7.88, 11.524], [8.614, 6.057, 13.699], [0.37, 2.446, 12.007], [3.102, 7.544, 6.49], [1.386, 1.644, 14.296], [6.805, 2.627, 13.242], [2.667, 9.5, 12.551], [6.258, 9.388, 9.908], [0.652, 6.781, 15.804], [1.716, 10.43, 10.17], [10.273, 1.424, 9.679], [6.312, 5.559, 9.382], [6.175, 3.101, 14.637], [1.259, 4.335, 6.08], [4.125, 8.691, 8.624], [1.412, 5.888, 10.006], [7.865, 5.227, 7.296], [2.407, 1.551, 6.356], [0.636, 10.118, 15.737], [9.493, 4.808, 13.051], [0.943, 5.465, 8.503], [9.067, 4.085, 7.375], [7.71, 9.161, 9.284], [7.335, 3.335, 15.708], [0.387, 9.993, 7.906], [9.578, 8.935, 11.801], [10.598, 5.291, 15.998], [1.448, 0.438, 5.66], [3.496, 9.438, 19.971], [2.772, 1.559, 12.069], [7.754, 7.709, 8.595], [2.386, 3.83, 13.321], [8.077, 10.421, 8.361], [6.029, 5.137, 10.887], [1.714, 2.419, 12.931], [0.643, 8.482, 5.723], [5.111, 9.277, 6.284], [0.287, 9.986, 6.283], [4.492, 8.036, 7.168], [2.027, 2.975, 5.623], [0.948, 0.635, 8.907], [1.867, 4.512, 7.583], [0.975, 7.403, 14.334], [8.655, 9.72, 22.185], [3.76, 9.339, 15.354], [4.774, 9.713, 23.671], [0.619, 2.876, 18.997], [4.241, 0.674, 16.185], [8.35, 9.571, 15.862], [2.047, 6.955, 16.608], [2.232, 6.306, 18.443], [3.898, 6.604, 14.488], [4.988, 8.055, 19.563], [0.82, 0.958, 23.282], [9.86, 8.006, 19.435], [7.54, 0.971, 21.902], [6.035, 6.265, 19.756], [7.492, 6.169, 16.232], [6.071, 0.966, 23.295], [8.162, 7.774, 15.053], [3.412, 6.204, 22.191], [4.832, 7.591, 17.411], [1.965, 9.706, 23.709], [3.544, 6.368, 19.984], [4.774, 6.207, 23.672], [6.19, 3.144, 19.656], [1.966, 6.203, 23.709], [2.321, 1.509, 16.65], [7.219, 6.219, 23.723], [1.969, 2.704, 23.708], [3.007, 4.364, 18.272], [4.824, 4.463, 21.707], [0.822, 7.956, 23.286], [4.82, 0.961, 21.71], [0.821, 4.456, 23.285], [9.268, 3.747, 16.054], [6.426, 3.544, 10.859], [4.777, 2.715, 23.664], [9.697, 9.849, 17.975], [5.456, 6.098, 15.927], [7.434, 5.937, 18.326], [0.488, 5.919, 19.047], [9.847, 0.966, 19.429], [1.421, 0.502, 19.182], [9.889, 4.315, 19.624], [10.067, 0.97, 21.698], [9.924, 7.752, 16.301], [10.071, 7.964, 21.702], [4.824, 7.955, 21.713], [10.024, 9.719, 23.656], [6.071, 4.466, 23.297], [8.657, 6.219, 22.19], [1.319, 8.286, 19.056], [7.542, 7.967, 21.905], [7.22, 2.717, 23.717], [7.217, 9.717, 23.714], [8.013, 7.878, 18.299], [4.781, 4.516, 19.487], [5.776, 10.018, 16.725], [2.293, 0.956, 21.894], [10.025, 6.214, 23.664], [4.374, 1.324, 18.126], [8.655, 2.72, 22.186], [3.41, 9.707, 22.192], [8.902, 2.638, 20.16], [5.736, 1.266, 19.654], [8.726, 4.417, 17.994], [10.069, 4.468, 21.701], [2.298, 7.954, 21.901], [7.542, 4.473, 21.906], [2.294, 4.455, 21.896], [9.079, 9.705, 20.208], [10.028, 2.716, 23.658], [6.073, 7.963, 23.3], [3.41, 2.707, 22.187], [3.718, 5.206, 13.057], [2.083, 9.602, 19.348], [7.552, 9.807, 17.752], [5.311, 4.531, 14.449], [8.596, 4.178, 11.883], [6.143, 7.906, 15.141], [7.649, 1.068, 18.639], [3.653, 2.705, 20.124], [6.17, 9.637, 19.432], [5.116, 8.699, 16.139], [7.871, 6.85, 12.544], [2.727, 8.207, 13.986], [5.638, 5.002, 17.613], [10.244, 2.065, 16.442], [8.766, 6.172, 20.033], [8.49, 8.325, 12.904], [5.08, 1.999, 15.098], [2.458, 2.246, 18.586], [9.961, 9.428, 16.444], [6.747, 6.225, 11.835]]}, "run_times": ["melt and quench of 2 cells with the learned potential PET-MAD, 64 runs (164 atoms): 2,167 to 7,486 s each on 4 vCPUs (AMD EPYC, Intel Xeon).", "r²SCAN relaxation, 128 runs (164 atoms): 135 to 988 s each on 16 vCPUs (AMD EPYC, Intel Xeon).", "HSE06 single point, 4 runs (164 atoms): 730 to 1,393 s each on 16 vCPUs (AMD EPYC, Intel Xeon)."]}